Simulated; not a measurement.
{"material": "amorphous In₄₈Ga₂₈Zn₂₄ oxide", "nominal_atomic_percent": {"Ga": 11.76, "In": 20.17, "O": 57.98, "Zn": 10.08}, "how_its_cells_were_made": "The learned potential PET-MAD-S 1.6 cooled 6 melts of about 100 atoms (starting temperature 3100 to 3500 K) at 69 to 230 K/ps, with its pressure corrected to DFT's, to 45% of their starting temperature, and then to 300 K in a few ps. VASP, in r²SCAN+rVV10 without spin, then relaxed each glass's atoms and volume at 0 K. Springs kept the hot anions from pairing. So fast a quench leaves more disorder than a real glass has, and the composition may really crystallise or unmix.", "cell": "Number 4 of 6. One cell's values scatter about the glass's.", "atoms_in_the_cell": {"Ga": 11, "In": 21, "O": 58, "Zn": 10}, "structure": {"method": "A learned potential's quench, last relaxed in r²SCAN+rVV10 by our DFT code.", "cubic_cell_side_angstrom": 10.94, "positions_angstrom": {"Ga": [[0.8, 0.59, 2.77], [8.31, 3.09, 8.03], [7.28, 6.4, 8.12], [3.59, 10.28, 2.02], [6.16, 8.96, 0.64], [9.62, 1.51, 10.67], [4.34, 10.44, 9.54], [4.16, 6.49, 1.01], [10.4, 4.85, 3.65], [2.87, 1.86, 4.49], [2.23, 5.32, 10.05]], "In": [[1.22, 10.05, 9.86], [2.67, 0.05, 7.24], [9.79, 9.72, 1.05], [5.7, 6.06, 4.54], [5.56, 3.84, 10.14], [6.39, 1.19, 0.4], [2.51, 5.31, 4.0], [10.48, 9.81, 6.52], [10.54, 2.47, 5.53], [5.91, 1.07, 3.72], [0.52, 5.26, 6.98], [5.23, 1.94, 7.32], [8.16, 7.09, 2.26], [0.43, 6.8, 0.97], [8.1, 9.71, 9.1], [2.74, 8.89, 4.43], [8.07, 3.46, 2.11], [9.21, 4.55, 10.43], [5.57, 8.89, 7.17], [4.16, 5.62, 7.59], [3.01, 1.83, 0.05]], "O": [[0.72, 4.58, 4.98], [9.85, 2.94, 0.89], [5.97, 9.57, 9.82], [9.36, 6.26, 4.02], [7.32, 3.15, 10.94], [7.24, 1.63, 8.05], [5.51, 7.06, 8.21], [3.38, 1.75, 6.26], [6.96, 10.4, 4.45], [7.93, 8.82, 1.08], [7.79, 4.75, 8.86], [9.55, 8.81, 5.0], [4.11, 8.68, 2.79], [0.71, 5.07, 2.27], [4.16, 5.3, 10.39], [9.98, 0.06, 2.7], [1.56, 9.84, 5.96], [2.91, 9.44, 8.76], [3.13, 10.59, 0.22], [6.89, 7.5, 3.78], [6.55, 4.29, 3.56], [4.81, 1.37, 9.77], [7.51, 9.65, 7.14], [3.92, 0.59, 3.55], [5.09, 3.84, 8.12], [2.21, 5.67, 8.23], [8.65, 5.35, 1.33], [10.19, 7.96, 2.18], [5.52, 10.51, 1.49], [0.69, 3.23, 7.16], [10.31, 6.92, 7.11], [0.06, 8.46, 10.61], [9.75, 2.69, 9.21], [9.5, 0.63, 5.79], [1.78, 3.54, 10.44], [5.78, 7.22, 0.85], [3.34, 3.42, 3.76], [1.75, 1.82, 1.75], [8.94, 3.64, 6.43], [8.24, 0.27, 10.62], [10.26, 9.82, 8.52], [4.79, 10.78, 7.59], [4.0, 5.58, 5.55], [0.0, 0.31, 0.13], [4.19, 5.7, 2.68], [7.23, 1.61, 2.3], [4.74, 2.78, 0.97], [4.58, 8.52, 5.45], [2.39, 6.71, 0.41], [1.07, 1.46, 4.42], [1.63, 7.18, 4.28], [1.82, 9.99, 2.76], [10.94, 5.72, 10.09], [7.19, 6.15, 6.27], [1.9, 1.02, 9.02], [9.4, 3.31, 3.79], [6.43, 2.04, 5.5], [8.29, 7.58, 9.12]], "Zn": [[5.73, 9.02, 3.85], [0.78, 3.39, 1.32], [4.8, 3.8, 2.58], [8.83, 10.47, 4.09], [8.75, 7.12, 5.7], [10.81, 7.75, 4.0], [7.61, 3.62, 5.07], [7.59, 0.52, 6.36], [10.26, 7.49, 9.01], [0.85, 2.61, 8.9]]}}, "density": {"method": "The volume that VASP's r²SCAN+rVV10 gave after the learned potential's quench.", "known_error": "It was 4% from the measured density (root mean square) in 45 oxide glasses and dense films.", "g_per_cm3": 6.04}, "thermal_conductivity": {"method": "Calculated by the harmonic theory of Allen and Feldman, in r²SCAN+rVV10 without spin, by our plane-wave PAW DFT code. That relaxed the cell's atoms again at its volume, to 0.003 eV/Å, and found its force constants by perturbation theory, at 500 eV and Γ. They were interpolated to 4×4×4 wavevectors, with the long-ranged forces of the Born charges. A mode's diffusivity sums its couplings to the others by the heat flux, and we gave that sum's delta function a Gaussian's standard deviation of 0.98 meV, which is four spacings of the lower half of the modes. The modes have Bose–Einstein statistics, and the structure is frozen at every temperature. Anharmonicity, the long free paths of sound waves, any electrons' heat and a film's interfaces are left out.", "known_error": "It usually reads low, and it failed its check on films. For about 55 bulk oxide glasses at room temperature, it gave a median 0.8 of the measured value, and 0.65 to 1.1 for eight in ten. About a quarter of those were measured as diffusivities, which we multiplied by our own heat capacities. For 19 oxide and nitride films the median was 0.8 too, but that range was 0.5 to 1.6, and it predicted the changes between one laboratory's films no better than assuming none. In–Zn and In–Ga–Zn oxides read 0.45 to 0.75, and no oxide of Hf or Zr could be checked. Other temperatures are nearly unchecked, and the cold values can be much lower still, as Si₃N₄'s was at 100 K.", "cautions": ["Some of these results are doubtful; see the notes after them."], "at_300_k_w_per_m_k": 0.713, "along_x_y_and_z_at_300_k_w_per_m_k": [0.73, 0.689, 0.721], "by_temperature_w_per_m_k": {"100 K": 0.438, "150 K": 0.551, "200 K": 0.626, "250 K": 0.678, "300 K": 0.713, "400 K": 0.756, "500 K": 0.779, "600 K": 0.793}, "notes_on_the_results": {"cautions": ["In this cell, some interpolated modes away from Γ are imaginary, and are left out."]}}, "dielectric_response": {"method": "Perturbation theory in r²SCAN+rVV10 by our DFT code, on a shifted 2×2×2 mesh, with the ions' part from the harmonic modes at Γ. One soft mode can dominate that part in a cell.", "known_error": "These weren't themselves checked against measurements. In 356 oxide cells both constants were a median 2% above those of a method in VASP, whose static constant erred by about 25% against measured oxides. That one was 1.6 to 1.8 times too high for five of nine films with much La or Zr, and only 0.4 to 0.6 of the four highest measured constants, those of Nb₂O₅, SrTa₂O₆, LaLuO₃ and a bismuth borate.", "electronic_dielectric_constant": 4.16, "static_dielectric_constant": 18.4, "mean_born_charges_e": {"Ga": 2.89, "In": 3.19, "O": -2.06, "Zn": 2.08}}, "notes_on_the_results": {"remarks": ["1 of the 6 melts showed Bragg peaks at first, and ended amorphous only when cooled again, faster."]}, "run_times": ["r²SCAN+rVV10 relaxation, perturbation theory with a field and Allen–Feldman sums in our DFT code (100 atoms): 680 s on 16 vCPUs (AMD EPYC)."]}